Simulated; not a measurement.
{"formula": "Ca3Cu2O4Br2", "space_group": "I4/mmm", "property": "orbital make-up of the electronic states", "method": {"name": "r²SCAN+U+rVV10 (U = 3 eV on Cu), with Löwdin's projections of the states", "program": "our DFT code", "known_error": "In our tests on eleven compounds of Cr to Ni, VASP's U, which acts on other orbitals than our DFT code's, gave the d states 1 to 9 points more of the valence edge, in one made the lowest empty state another band's, and moved the d states' centre up by up to 0.4 eV and the anion's p down by up to 0.6 in the five where those were compared, while another choice of orbitals often changes a share by 10 to 60% of itself."}, "notes": ["Our DFT code projects the states on free atoms' orbitals, made orthogonal by Löwdin's method, and our own script averages over energy, so counts and shares are approximate.", "A shell's centre is the mean energy of the middle 80% of its filled states, over all its element's atoms, and its marks are the means around their 10% and 90% points. Its count includes its share of the bonds, so a formally empty shell has one too.", "What a shell has below the lowest energy that is counted, as in the 2s bands of N, O and F, is left out, so its count can be short.", "Energies are from the valence-band top, and states are counted down to −12 eV. A shell may have gaps between its marks, so its centre is a mean and needn't be a level. Weight in a distant band can pull a mark far out, and the centre too.", "The U lowers the filled states of the shell that it acts on and raises the empty ones, so these figures depend on its size.", "The shares of the highest filled and the lowest empty state are means over any states that are degenerate with them. Those within 0.3 eV can differ, since a flatter band nearby can outweigh that state.", "The rest of the states lies in shells that aren't named, such as most elements' outer s, or in no orbital, as between the atoms. Most metals' empty p shells aren't projected on, so their neighbours' counts and shares take in part of that weight.", "The empty d shell of Ca is projected on for the shares, and not for the counts.", "The d shell of Ca is wide enough to take in part of the neighbours' states, so its weight in the filled states can be too high.", "These states are calculated without spin–orbit coupling, which would split Br 4p.", "The remaining notes are on the crystal's structure and ground state.", "In our tests on ten oxides and oxychlorides of divalent Cu, the gap in r²SCAN with a U missed measured ones by 0.4 eV on average, and was from 1.0 too narrow to 0.4 too wide.", "r²SCAN+U+rVV10 can choose the wrong magnetic order, or give one to a crystal that really has none."], "caution": "The crystal's structure or ground state is in some doubt; see the notes after the results.", "structure": {"cell": {"a": 3.849, "c": 23.355}, "sites": [["Ca", "2a", 0, 0, 0], ["Ca", "4e", 0, 0, 0.1326], ["Cu", "4e", 0, 0, 0.4338], ["O", "8g", 0, 0.5, 0.0676], ["Br", "4e", 0, 0, 0.3077]], "relaxed_in": "r²SCAN+U+rVV10 (U = 3 eV on Cu)", "starting_structure": "a calculated one from the Materials Project"}, "values": {"filled_shells": {"Cu 3d": {"electrons_per_atom": 9.2, "centre_eV": -3.88, "lower_mark_eV": -5.6, "upper_mark_eV": -1.5}, "O 2p": {"electrons_per_atom": 5.3, "centre_eV": -2.71, "lower_mark_eV": -5.5, "upper_mark_eV": -1.0}, "Br 4p": {"electrons_per_atom": 5.7, "centre_eV": -2.32, "lower_mark_eV": -3.7, "upper_mark_eV": -1.2}}, "shares_within_0.3_eV_of_the_valence_band_top_percent": {"O 2p": 70, "Cu 3d": 23, "Br 4p": 2, "Ca 3d": 1, "the rest": 4}, "shares_within_0.3_eV_of_the_conduction_band_bottom_percent": {"Cu 3d": 64, "O 2p": 19, "Br 4p": 2, "Ca 3d": 1, "the rest": 15}, "shares_of_the_highest_filled_state_percent": {"O 2p": 74, "Cu 3d": 21, "Br 4p": 1, "the rest": 3}, "shares_of_the_lowest_empty_state_percent": {"Cu 3d": 66, "O 2p": 14, "Br 4p": 2, "Ca 3d": 1, "the rest": 16}}, "ground_state": {"method": "r²SCAN+U+rVV10", "program": "our DFT code", "energy_above_hull_meV_per_atom": 0, "magnetic_order": "antiferromagnetic"}, "notes_on_the_results": {"notes": ["The remaining notes are on the crystal's structure and ground state.", "The electrons with a U may settle in several states, and this is the lowest that a search found in this cell."]}, "run_times": {"this_property": ["Our DFT code, r²SCAN+U+rVV10 single point with density of states, 2 runs (22 atoms, 5×5×5 k-mesh, 1,210-point k-mesh for the density of states, spin-polarised): 1.9 to 2.2 min each on 16 vCPUs (AMD EPYC).", "Of these, the runs added for the analysis of the shells (methods run: r²SCAN+U+rVV10) used 30 vCPU-minutes.", "Of these, the runs added for the analysis of the band edges (methods run: r²SCAN+U+rVV10) used 35 vCPU-minutes.", "A calculation may also rest on runs that weren't added for it."]}}